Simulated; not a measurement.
{"formula": "Ti4WIr5", "space_group": "P4/mmm", "property": "relaxed structure and formation energy", "method": {"name": "r²SCAN", "program": "dft", "known_error": "On alloys and other crystals with few anions or none in our tests, it missed measured formation enthalpies by 0.05 eV per atom and volumes by 1.5% on average. Its competing phases and elements may have used any of our builds. Put on one zero, their energies agreed within 0.13 meV per atom in nine of ten, but about one magnetic run in fifty ended in another state."}, "notes": ["A learned potential took the relaxation's first steps, and DFT finished it. No distortion of lower symmetry was looked for, except any that an order of spins or orbitals brings, so the crystal may be unstable against one.", "The values with spin–orbit coupling rest on a further run, with no atom moved. All the others leave it out.", "The hull is built from a list of measured and predicted phases of these elements, in the same method. Most of those were relaxed by a learned potential and then loosely by DFT, which in a few left the potential's cell as it was.", "In our tests the cohesive energies of 22 transition metals missed by 0.4 eV per atom on average, and a compound carries its elements' errors in proportion.", "The states at the Fermi level are averaged over about 0.1 eV.", "A label such as Ti1 counts that element's sites, in the structure's order.", "The formation energy is relative to ω-Ti (lower in r²SCAN than its usual form), bcc W and fcc Ir.", "Our list of phases has no other structure of this formula, so none was compared."], "values": {"formation_energy_eV_per_atom": -0.772, "energy_above_hull_meV_per_atom": 71, "cohesive_energy_eV_per_atom": 7.0, "band_gap_eV": 0.0, "states_at_fermi_level_per_eV_per_atom": 0.8, "unenhanced_sommerfeld_coefficient_mJ_per_K2_per_mol_of_atoms": 1.9, "density_g_per_cm3": 14.94, "volume_Å3_per_atom": 14.86, "magnetic_order": "none", "formation_energy_with_spin_orbit_eV_per_atom": -0.765, "band_gap_with_spin_orbit_eV": 0.0, "states_at_fermi_level_with_spin_orbit_per_eV_per_atom": 0.81, "dimensions_of_bonding": 3, "is_polar": false, "nearest_neighbours_Å": {"Ti–Ir": 2.69, "W–Ir": 2.76}, "neighbours": {"Ti1": "8 Ir (4 at 2.70 and 4 at 2.73 Å) and 4 Ti at 2.87 Å [cuboctahedron]", "Ti2": "8 Ir at 2.69 Å and 4 Ti at 2.87 Å [cuboctahedron]", "W": "8 Ir at 2.76 Å and 4 W at 2.87 Å [cuboctahedron]", "Ir1": "8 Ti at 2.69 Å and 4 Ir at 2.87 Å [cuboctahedron]", "Ir2": "4 Ti at 2.73 Å, 4 W at 2.76 Å and 4 Ir at 2.87 Å [cuboctahedron]", "Ir3": "8 Ti (4 at 2.69 and 4 at 2.70 Å) and 4 Ir at 2.87 Å [cuboctahedron]"}, "shortest_distances_of_other_pairs_Å": {"Ti–W": 3.68}, "lowest_mixture_of_other_formulas": [{"formula": "Ti3Ir4", "space_group": "P-1", "share_of_atoms": 0.7, "formation_energy_eV_per_atom": -0.93, "structure_is_by_analogy": true}, {"formula": "TiIr", "space_group": "Cmmm", "share_of_atoms": 0.2, "formation_energy_eV_per_atom": -0.957, "structure_is_from": "OQMD"}, {"formula": "W", "share_of_atoms": 0.1}], "energy_above_that_mixture_meV_per_atom": 71}, "structure": {"cell": {"a": 2.875, "c": 17.977}, "sites": [["Ti", "2g", 0, 0, 0.2049], ["Ti", "2g", 0, 0, 0.4017], ["W", "1a", 0, 0, 0], ["Ir", "1d", 0.5, 0.5, 0.5], ["Ir", "2h", 0.5, 0.5, 0.1039], ["Ir", "2h", 0.5, 0.5, 0.3036]], "relaxed_in": "r²SCAN", "before_relaxation": {"source": "a calculated one from the Alexandria database", "space_group": "P4/mmm", "cell": {"a": 2.893, "c": 18.042}, "sites": [["Ti", "2g", 0, 0, 0.2057], ["Ti", "2g", 0, 0, 0.402], ["W", "1a", 0, 0, 0], ["Ir", "1d", 0.5, 0.5, 0.5], ["Ir", "2h", 0.5, 0.5, 0.1034], ["Ir", "2h", 0.5, 0.5, 0.3039]]}}, "notes_on_the_results": {"notes": ["No lower state came from starting with parallel or opposed spins."]}, "run_times": {"relaxation_and_ground_state": ["The learned potential PET-MAD, first guess at the structure, which DFT may not use (10 atoms): 12 s on 4 vCPUs (AMD EPYC).", "r²SCAN single point, 8 runs (10 atoms): from 9 s (242 k-points, light settings) to 29 s (242 k-points, spin-polarised, light settings) on 4 vCPUs (AMD EPYC), summing to 2.4 min.", "r²SCAN single point, 4 runs (20 atoms, spin-polarised, light settings): from 11 s (121 k-points) to 19 s (144 k-points) on 16 vCPUs, summing to 62 s.", "r²SCAN relaxation (10 atoms, 242 k-points, 5 steps): 20 s on 4 vCPUs (AMD EPYC).", "r²SCAN relaxation (10 atoms, 576 k-points, 4 steps): 14 s on 16 vCPUs (AMD EPYC).", "r²SCAN single point with band energies (10 atoms, 392 k-points, bands at 175 k-points): 11 s on 16 vCPUs (AMD EPYC).", "r²SCAN single point with density of states (10 atoms, 162 k-points, 1,296-point k-mesh for the density of states): 17 s on 4 vCPUs (AMD EPYC).", "r²SCAN+SOC single point with density of states (10 atoms, 162 k-points, 1,296-point k-mesh for the density of states): 24 s on 16 vCPUs (AMD EPYC).", "Together these used 42 vCPU-minutes."]}}